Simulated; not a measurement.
{"formula": "Sn3Sb8", "space_group": "R-3m", "property": "optical response and colour of a metal", "method": {"name": "r²SCAN+rVV10", "program": "dft", "known_error": "In our tests on 21 metals, its reflectance near 633 nm missed the measured one by 4 percentage points in the median, but by 19 to 28 in copper, TiN and AuAl₂, and in an earlier test by 38 in VN."}, "notes": ["The spectrum is that of independent particles, without local fields or spin–orbit coupling. The free electrons' damping isn't calculated, but taken as 0.1 eV. The transitions between bands are smeared by 0.1 eV, and their lifetimes, which would smooth peaks and dips, are left out.", "A reflectance is a flat surface's at normal incidence, and the colour is that of its mirror reflection in daylight. They and ε are means over polarisations. The film is free-standing and has that mean ε, and the sunlight is AM1.5G. The sphere is far smaller than the wavelength, and a value for a range is a mean over photon energy.", "The lowest plasmon is taken as the first energy at which ε₁ rises through zero with an ε₂ under 2, or under 5 if that zero is sharp. The strongest peak of energy loss can lie far higher. Over 8 eV ε₁ often grazes zero, so the plasmon can be many eV wide, and another zero could have counted. Its energy hasn't been tested against measurement."], "values": {"unscreened_plasma_energy_of_free_electrons_eV": 3.06, "least_unscreened_plasma_energy_over_polarisations_eV": 2.46, "polarisation_of_plasmon_and_onset": "across c", "lowest_plasmon_eV": 14.97, "interband_onset_eV": null, "reflectance_percent": {"450 nm": 84, "550 nm": 84, "633 nm": 83, "650 nm": 82}, "permittivity_at_633_nm": {"ε1": -37, "ε2": 32}, "interband_ε2": {"0.5 eV": 137, "0.75 eV": 138, "1 eV": 128, "1.25 eV": 108, "1.5 eV": 57, "2 eV": 29, "3 eV": 6.8, "5 eV": 3.5}, "plasmonic_quality_−ε1/ε2_at_633_nm": 1.2, "colour_CIELAB": {"L*": 93, "a*": 0, "b*": 0, "C*": 1}, "sunlight_absorbed_by_an_opaque_piece_percent": 18, "daylight_through_a_10_nm_film_percent": 12, "width_of_hyperbolic_range_eV": 0.0, "absorption_of_a_small_sphere_in_water_um2_per_um3": {"400 to 700 nm": 5.9, "700 to 1350 nm": 1.4}, "mean_interband_ε2_from_800_to_2500_nm": 115}, "structure": {"cell": {"a": 4.37, "c": 59.207}, "sites": [["Sn", "3a", 0, 0, 0], ["Sn", "6c", 0, 0, 0.2763], ["Sb", "6c", 0, 0, 0.0919], ["Sb", "6c", 0, 0, 0.1795], ["Sb", "6c", 0, 0, 0.364], ["Sb", "6c", 0, 0, 0.451]], "relaxed_in": "r²SCAN+rVV10", "starting_structure": "a calculated one from the Alexandria database"}, "ground_state": {"method": "r²SCAN+rVV10", "program": "dft", "energy_above_hull_meV_per_atom": 13, "magnetic_order": "none"}, "notes_on_the_results": {"notes": ["The free electrons' plasma energy is 3.06 eV (3.3 across c and 2.5 along c). The plasmon is given for light polarised across c, where the crystal conducts best. That polarisation's ε₁ first rises through zero at 0.23 eV, but with an ε₂ of 274 that is too damped to count as a plasmon. The lowest zero that is sharp, or has little loss, is the plasmon at 14.97 eV.", "Up to 8 eV, the mean ε₂ of the transitions between bands has a local peak of 6.3 at 5.5 eV. For light polarised across c, the ε₂ of the transitions between bands is already over 1 at 0.3 eV, the lowest energy that is looked at, so no onset is given. A clear window, in which it stays under 1 just above the plasmon, is looked for only where the plasmon lies under 5 eV.", "At 633 nm, depending on the polarisation, it reflects 84% across c and 80% along c, a contrast of 5 points by the unrounded values.", "Between 0.5 and 5 eV, a small sphere of it in water absorbs with its most prominent peak at 4.58 eV, where its cross-section for each volume is 191 μm² per μm³ and ε is −3.7 + 2.5i for the polarisation that absorbs most. The sphere's plasmon needs ε₁ near −3.5 and a small ε₂.", "From 0.86 eV to 1.21 eV, ε₁ is negative for one polarisation and positive for another, and that is the widest of several such stretches. But to count as hyperbolic it has to be larger in size than ε₂ in both, and no such range is 0.05 eV wide. Within that stretch it comes nearest at 1.06 eV, where ε is −31 + 128i across c and 28 + 116i along c."]}, "run_times": {"this_property": ["r²SCAN+rVV10 single point with independent-particle optics (11 atoms, 200 k-points, 171 bands, k·p interpolation between the k-points): 1.9 min on 4 vCPUs (AMD EPYC)."]}}